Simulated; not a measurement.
{"material": "amorphous As₃₄Ge₂₉Te₃₇", "family": "selector and phase-change alloys", "design": {"base": "Ge", "second": "Te", "second_percent": 37, "third": "As", "third_percent": 34, "fourth": null, "fourth_percent": 0}, "nominal_atomic_percent": {"As": 34.0, "Ge": 29.0, "Te": 37.0}, "method": "One cell of this glass, which learned potentials quenched from the melt and DFT then relaxed. One cell's values scatter about the glass's. The melts were cooled under a load, which was chosen to bring six trial glasses near their measured densities. So fast a quench leaves more disorder than a real glass has, and the composition may really crystallise or unmix. The cells were relaxed in r²SCAN+rVV10 at one k-point, without spin, first by VASP and then more tightly by our DFT code, which moved this cell's atoms by up to 0.98 Å. The density, the neighbours, the spectrum and HSE06's levels are our DFT code's, of the cells as it left them. The moduli, the formation energy and any dielectric constant are VASP's, of the cells as VASP had left them. A cell counts as relaxed if no force is over 0.15 eV/Å. A learned potential proposes how the ions follow a strain or a field, and directions in which it slides are pinned. That can leave one cell's modulus a fifth too high. The moduli are Voigt's averages, an upper bound. Neighbours are counted within 0.4 Å of the sum of their covalent radii but not across four-membered rings, and their means are over the atoms. The mean bond length averages each kind of bond's median. The formation energy is from the elements' crystals and molecules, whose runs had their own cutoff and k-meshes, with no correction. The electrons' responses are plain r²SCAN's. The spectrum is our DFT code's, of independent electrons on a 2×2×2 mesh, with the empty bands raised by HSE06's shift. Tauc's line is fitted where α is 100,000 to 400,000 per cm. The index is at 1550 nm, from that spectrum alone. The index leaves out the defects' absorption, below the Tauc gap or under 0.25 eV in r²SCAN. A nearly gapless cell's index can be a fifth from the others'.", "check_against_measurements": {"summary": "Against measurements on chalcogenide films and glasses, this method's mean error, and its root-mean-square error in a change, were: density 3% low and 4% (32 cases, and 1 with no value); Young's modulus 14% low and 20% (32 cases); index 7% high and 11% (18 cases); dielectric constant κ 4% high and 24% (8 cases, and 2 with no value); Tauc gap 22% low and 29% (27 cases). Over amorphous materials of all sorts, they were 1% high and 2% for 50 bond lengths, and 1% high and 13% for 53 coordination numbers. Between like materials the Tauc gap did no better than predicting no change. There were too few cases to judge dielectric constant κ. No formation energy or thermal conductivity was compared. The check didn't have our DFT code's relaxation, spectra and levels, so the errors with those are untested.", "properties": {"density": {"bar": "met", "least_change_taken_as_resolved": "10%"}, "Young's modulus": {"bar": "missed, with an error in a change of 20%, against a bar of 13% and 44% for predicting no change", "least_change_taken_as_resolved": "22%"}, "refractive index": {"bar": "missed, with an error in a change of 11%, against a bar of 3.5% and 22% for predicting no change", "least_change_taken_as_resolved": "13%"}, "mean bond length": {"bar": "missed, with an error in a change of 2.7% among films, against a bar of 2% and 22% for predicting no change", "least_change_taken_as_resolved": "4%"}, "mean coordination number": {"bar": "missed, with an error in a change of 13% (15% among films), against a bar of 10% and 69% for predicting no change", "least_change_taken_as_resolved": "17%"}}, "failed": {"Tauc gap, between like materials": "an error in a change of 29%, against a bar of 9% and 24% for predicting no change"}}, "atoms_in_the_cell": {"As": 34, "Ge": 29, "Te": 37}, "density_g_per_cm3": 5.188, "youngs_modulus_gpa": null, "mean_coordination": 2.94, "mean_bond_length_angstrom": 2.564, "formation_energy_ev_per_atom": 0.059, "static_dielectric_constant": 26.831, "refractive_index": 3.911, "tauc_gap_ev": null, "bulk_modulus_gpa": null, "shear_modulus_gpa": null, "electronic_dielectric_constant": 14.171, "hse06_gap_between_levels_at_gamma_ev": 0.983, "failures": [], "structure_from_the_learned_potential": {"cubic_cell_side_angstrom": 14.439, "positions_angstrom": {"As": [[12.558, 10.007, 12.053], [4.01, 5.333, 5.332], [12.246, 13.004, 9.389], [3.055, 9.152, 11.163], [8.864, 4.952, 11.386], [1.469, 9.047, 6.988], [2.08, 11.117, 8.165], [0.186, 7.081, 5.041], [8.635, 4.517, 0.517], [5.832, 4.166, 2.238], [9.351, 8.517, 10.833], [5.277, 2.558, 0.485], [6.995, 1.281, 8.986], [4.23, 10.385, 2.08], [2.379, 4.673, 0.398], [7.174, 8.286, 5.858], [4.778, 8.915, 0.177], [2.845, 2.277, 0.735], [1.158, 10.064, 0.379], [5.342, 2.818, 7.93], [4.315, 5.876, 1.365], [9.006, 10.988, 10.703], [10.781, 1.242, 10.99], [2.521, 2.005, 3.219], [9.701, 2.426, 14.22], [3.864, 8.801, 3.928], [4.477, 10.406, 8.529], [10.061, 5.777, 13.369], [8.798, 8.206, 7.726], [7.181, 8.492, 9.588], [10.06, 14.208, 9.126], [1.177, 10.57, 10.38], [0.625, 5.86, 2.914], [3.91, 8.406, 7.083]], "Ge": [[12.422, 6.406, 11.711], [0.504, 13.16, 7.833], [1.76, 7.2, 11.877], [0.873, 3.694, 4.072], [11.216, 11.963, 11.438], [8.523, 7.001, 4.258], [8.525, 0.669, 1.033], [8.07, 10.287, 4.769], [3.187, 5.245, 12.547], [11.689, 2.463, 2.685], [1.994, 12.76, 11.246], [5.289, 12.296, 7.159], [11.222, 13.802, 13.296], [8.839, 8.016, 13.222], [10.235, 4.497, 2.408], [3.137, 10.235, 13.346], [8.478, 10.386, 1.263], [1.819, 9.943, 4.698], [14.002, 13.919, 2.166], [10.849, 7.701, 4.282], [13.876, 11.383, 13.631], [6.096, 6.274, 9.785], [0.342, 3.954, 10.578], [11.384, 2.809, 9.18], [1.846, 12.387, 4.263], [9.418, 10.591, 8.288], [4.463, 3.305, 4.046], [3.02, 6.493, 3.375], [8.876, 2.506, 11.92]], "Te": [[6.545, 11.487, 2.961], [0.312, 7.649, 13.986], [3.649, 6.475, 8.896], [6.737, 10.243, 13.552], [12.963, 2.888, 4.915], [1.866, 4.317, 6.435], [11.764, 6.57, 2.122], [3.846, 13.699, 5.37], [10.969, 9.387, 14.101], [1.962, 12.984, 1.675], [5.732, 5.951, 12.397], [13.88, 2.581, 8.568], [12.306, 6.857, 6.262], [6.104, 1.905, 5.59], [6.421, 1.789, 11.502], [5.793, 13.449, 9.448], [13.615, 1.809, 1.027], [12.251, 12.193, 1.111], [0.159, 6.533, 9.864], [7.298, 4.558, 8.203], [7.97, 12.192, 6.599], [4.15, 12.544, 12.695], [14.037, 13.61, 4.811], [10.798, 5.379, 9.6], [14.09, 9.191, 3.514], [8.677, 13.126, 13.843], [7.632, 7.665, 1.919], [8.818, 4.458, 4.605], [2.153, 0.077, 9.327], [6.05, 0.511, 1.905], [11.87, 11.147, 7.606], [10.601, 10.285, 4.031], [2.826, 3.252, 10.946], [13.209, 3.994, 12.636], [0.07, 13.727, 12.686], [10.309, 1.538, 7.161], [10.057, 0.452, 3.174]]}}, "structure_relaxed_by_dft": {"cubic_cell_side_angstrom": 14.424, "positions_angstrom": {"As": [[12.439, 9.973, 12.024], [4.036, 5.44, 5.302], [12.106, 12.989, 9.284], [3.233, 9.104, 11.264], [8.95, 4.972, 11.334], [1.623, 8.962, 7.099], [2.359, 11.023, 8.209], [0.164, 7.164, 5.089], [8.757, 4.525, 0.418], [5.784, 4.307, 2.089], [9.357, 8.567, 10.801], [5.24, 2.614, 0.409], [6.954, 1.055, 8.881], [4.268, 10.609, 2.107], [2.277, 4.633, 0.355], [7.077, 8.112, 5.871], [4.86, 8.99, 0.323], [2.82, 2.275, 0.727], [1.072, 10.055, 0.409], [5.305, 2.737, 7.925], [4.156, 5.95, 1.292], [8.902, 10.998, 10.638], [11.078, 1.468, 10.846], [2.542, 2.084, 3.207], [9.76, 2.415, 14.136], [3.894, 8.957, 3.965], [4.727, 10.16, 8.451], [10.221, 5.769, 13.317], [8.755, 8.258, 7.648], [7.219, 8.413, 9.558], [10.003, 14.338, 9.193], [1.368, 10.461, 10.383], [0.611, 5.997, 2.938], [4.031, 8.245, 7.002]], "Ge": [[12.437, 6.574, 11.445], [0.332, 12.733, 8.251], [1.855, 7.157, 11.902], [0.914, 3.786, 4.034], [11.128, 11.937, 11.344], [8.466, 6.606, 4.465], [8.492, 0.76, 1.044], [7.845, 9.528, 3.962], [3.22, 5.134, 12.52], [11.829, 2.464, 2.481], [2.001, 12.754, 11.228], [5.493, 12.177, 7.219], [11.127, 13.792, 13.172], [8.618, 7.978, 13.095], [10.36, 4.454, 2.296], [3.129, 10.208, 13.433], [8.644, 10.994, 0.793], [1.852, 10.018, 4.865], [13.613, 14.015, 2.568], [10.757, 7.51, 4.305], [13.785, 11.374, 13.595], [6.13, 6.194, 9.857], [0.276, 3.666, 10.859], [11.49, 2.923, 8.915], [1.888, 12.475, 4.701], [9.207, 10.695, 8.15], [4.465, 3.447, 3.96], [3.018, 6.642, 3.374], [9.082, 2.535, 11.774]], "Te": [[6.552, 11.585, 2.988], [0.338, 7.669, 13.983], [3.71, 6.446, 8.923], [6.779, 10.146, 13.367], [13.014, 2.818, 4.789], [1.903, 4.4, 6.401], [11.757, 6.621, 2.089], [4.117, 13.614, 5.463], [10.759, 9.389, 14.028], [1.655, 13.045, 2.135], [5.785, 5.892, 12.475], [13.984, 2.716, 8.408], [12.28, 6.696, 6.237], [6.129, 2.072, 5.51], [6.645, 1.727, 11.39], [5.701, 13.3, 9.576], [13.664, 1.686, 0.859], [12.078, 12.327, 0.95], [0.268, 6.291, 9.94], [7.266, 4.437, 8.276], [7.999, 12.285, 6.434], [3.948, 12.643, 12.955], [14.311, 13.694, 5.816], [10.742, 5.445, 9.445], [14.039, 9.345, 3.708], [8.475, 13.262, 13.698], [7.482, 7.552, 2.239], [8.908, 4.068, 4.46], [2.026, 0.062, 9.284], [6.027, 0.622, 1.923], [11.646, 11.203, 7.444], [10.413, 10.087, 4.055], [2.948, 3.133, 10.931], [12.563, 4.312, 12.886], [14.38, 13.672, 12.534], [10.272, 1.495, 7.095], [10.091, 0.512, 3.106]]}}, "structure_as_vasp_had_left_it": {"cubic_cell_side_angstrom": 14.426, "positions_angstrom": {"As": [[12.499, 9.975, 11.99], [4.047, 5.4, 5.318], [12.125, 12.951, 9.324], [3.227, 9.177, 11.276], [8.952, 4.9, 11.384], [1.611, 8.977, 7.109], [2.382, 11.043, 8.203], [0.126, 7.165, 5.11], [8.708, 4.501, 0.425], [5.813, 4.265, 2.1], [9.426, 8.442, 10.804], [5.222, 2.608, 0.397], [6.964, 1.088, 8.864], [4.234, 10.586, 2.161], [2.278, 4.687, 0.404], [7.081, 8.268, 5.839], [4.76, 9.003, 0.332], [2.791, 2.305, 0.714], [1.039, 10.12, 0.395], [5.284, 2.716, 7.9], [4.219, 5.954, 1.323], [8.92, 10.866, 10.7], [11.06, 1.387, 10.84], [2.515, 2.074, 3.192], [9.759, 2.376, 14.182], [3.929, 8.933, 4.004], [4.738, 10.097, 8.471], [10.244, 5.678, 13.328], [8.756, 8.119, 7.636], [7.26, 8.341, 9.584], [10.015, 14.28, 9.144], [1.362, 10.523, 10.373], [0.608, 6.008, 2.949], [4.012, 8.205, 7.017]], "Ge": [[12.437, 6.488, 11.508], [0.383, 12.79, 8.205], [1.841, 7.224, 11.881], [0.899, 3.785, 4.033], [11.11, 11.906, 11.391], [8.382, 6.926, 4.194], [8.487, 0.698, 1.065], [8.003, 10.226, 4.636], [3.182, 5.193, 12.557], [11.747, 2.499, 2.552], [1.989, 12.826, 11.223], [5.408, 12.108, 7.189], [10.999, 13.747, 13.223], [8.739, 7.812, 13.148], [10.284, 4.508, 2.339], [3.1, 10.294, 13.443], [8.508, 10.588, 0.976], [1.874, 10.003, 4.863], [13.564, 14.01, 2.566], [10.724, 7.659, 4.213], [13.778, 11.427, 13.562], [6.13, 6.144, 9.884], [0.325, 3.896, 10.61], [11.432, 2.912, 8.946], [1.88, 12.456, 4.631], [9.347, 10.505, 8.254], [4.457, 3.413, 3.95], [3.038, 6.626, 3.395], [9.075, 2.458, 11.821]], "Te": [[6.59, 11.612, 2.845], [0.344, 7.702, 13.975], [3.701, 6.434, 8.969], [6.679, 10.146, 13.406], [12.995, 2.852, 4.83], [1.902, 4.379, 6.407], [11.756, 6.645, 2.054], [4.146, 13.561, 5.377], [10.857, 9.325, 13.995], [1.618, 13.05, 2.071], [5.785, 5.858, 12.493], [13.933, 2.689, 8.391], [12.186, 6.764, 6.183], [6.136, 2.046, 5.495], [6.632, 1.649, 11.399], [5.786, 13.254, 9.509], [13.587, 1.723, 0.914], [12.069, 12.317, 0.937], [0.246, 6.51, 9.83], [7.254, 4.415, 8.261], [8.015, 12.147, 6.497], [3.959, 12.713, 12.919], [14.339, 13.725, 5.761], [10.712, 5.437, 9.456], [14.088, 9.321, 3.666], [8.45, 13.101, 13.871], [7.542, 7.664, 1.909], [8.853, 4.374, 4.533], [2.093, 0.102, 9.243], [5.988, 0.599, 1.911], [11.791, 11.019, 7.593], [10.535, 10.261, 3.948], [2.846, 3.147, 11.01], [12.937, 4.093, 12.566], [14.342, 13.737, 12.493], [10.311, 1.489, 7.065], [10.061, 0.518, 3.175]]}}, "notes_on_the_results": {"why_null": "Values of tauc_gap_ev that aren't known to be sound are left out. Values of youngs_modulus_gpa, bulk_modulus_gpa and shear_modulus_gpa that aren't known to be sound are left out."}, "run_times": ["melt and quench on a learned NEP in LAMMPS, and an anneal on PET-MAD-S 1.6, 6 runs (100 atoms): 1,031 to 1,381 s each on 4 vCPUs (AMD EPYC).", "r²SCAN+rVV10 relaxation in our DFT code, 6 runs (100 atoms): 62 to 156 s each on 8 vCPUs (AMD EPYC, Intel Xeon).", "r²SCAN optical spectrum and HSE06 levels in our DFT code, 6 runs (100 atoms): 108 to 417 s each on 16 vCPUs (AMD EPYC, Intel Xeon)."]}